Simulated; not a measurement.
{"formula": "Cs4CaU3O12", "space_group": "Im-3m", "property": "Bader charges", "method": {"name": "r²SCAN, with Bader's analysis of the density", "program": "our DFT code", "known_error": "In our tests on over 100 crystals, our DFT code's and VASP's mean charges of an element differed by 0.01 e in the median, and by about 0.3 e at most, in perchlorates, where our DFT code's match a calculation with all the electrons."}, "notes": ["A Bader charge is not an oxidation state: in a salt it's usually smaller, and in an alloy it also counts how the atoms share the space.", "Our own script averages the atoms' charges, and gives any maximum of the density on a bond between two like atoms of a non-metal or metalloid to those atoms.", "The values leave out spin–orbit coupling.", "The remaining notes are on the crystal's structure and ground state.", "Where empty 5f levels set the gap, that in r²SCAN can be far narrower than a hybrid functional's, and we haven't tested it against measurement.", "With spin–orbit coupling a gap in r²SCAN is usually too narrow, so it needn't be nearer the real one than the gap without."], "values": {"mean_charges_e": {"Cs": 0.84, "Ca": 1.66, "U": 2.97, "O": -1.16}, "mean_basin_volumes_Å3": {"Cs": 28.5, "Ca": 12.9, "U": 14.3, "O": 14.5}}, "structure": {"cell": {"a": 8.823}, "sites": [["Cs", "8c", 0.25, 0.25, 0.25], ["Ca", "2a", 0, 0, 0], ["U", "6b", 0, 0.5, 0.5], ["O", "12d", 0.25, 0, 0.5], ["O", "12e", 0.2793, 0, 0]], "relaxed_in": "r²SCAN", "starting_structure": "a calculated one from the Alexandria database"}, "ground_state": {"method": "r²SCAN", "program": "our DFT code", "energy_above_hull_meV_per_atom": 37, "magnetic_order": "none"}, "run_times": {"this_property": ["Our DFT code, r²SCAN single point with Bader charges (20 atoms, 5×5×5 k-mesh): 37 s on 4 vCPUs (Intel Xeon)."]}}